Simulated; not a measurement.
{"material": "amorphous Zr₀.₆Zn₀.₄O₁.₆ on Si", "family": "amorphous insulators on silicon, germanium and other cubic channels", "design": {"channel": "Si", "host": "Zr", "guest": "Zn", "share": 0.4, "nitrogen": 0}, "what": "band alignment of amorphous Zr₀.₆Zn₀.₄O₁.₆ and Si(001), as the mean of 10 stacks", "method": "A stack is periodic, with two abrupt interfaces on Si(001), and has no native oxide, interlayer, hydrogen or fixed charge. The insulator has just enough extra anions to take the electrons of the faces' cut bonds. The insulator was melted and quenched between the faces by the learned potential PET-MAD, with every mass set to 25 u, under restraints that keep the channel whole, its back bonds free of anions, the anions apart and the film unpolarised. Then r²SCAN relaxed it for up to about eight steps at one k-point, with the channel's inner planes held, and lined up the two sides by the potentials at their atoms. The insulator's edges are medians over 6 cells of the glass alone, which PET-MAD quenched and r²SCAN relaxed. They are from PBE0 with 1/ε∞ of exact exchange, in one snapshot of PET-MAD's zero-point and 300 K vibrations. The channel's edges are HSE06's at r²SCAN's lattice, with the valence edge raised as spin–orbit coupling raises r²SCAN's. The code is our DFT code, but for the channel's lattice and spin–orbit shift and the glass's ε∞, which are VASP's. The optical permittivity is from r²SCAN in VASP.", "check_against_measurements": {"summary": "This method failed its check, against internal photoemission from one group on 12 channels and photoemission from seven groups on silicon. Between channels, a change in the insulator's conduction edge over the channel's valence edge was 0.68 eV off (root mean square), where 0.5 was allowed and predicting no change gives 0.70. A change of insulator was 0.69 eV off for electrons, against 0.64, and 0.87 for holes, against 0.92. Without silica, both were about twice as far off as predicting no change. Against internal photoemission, the conduction edges of insulators other than silica lay 0.5 eV too low on silicon, on average, and 0.5 eV too high on germanium. Barriers for holes were 0.7 eV too high on average, and Al₂O₃'s and HfO₂'s on silicon 0.9 to 2.3 eV too high. Nine of the alloy channels weren't compared, SiGe among them. The channel's gap, which the barrier for electrons subtracts, is unchecked, as are the density, the permittivity and the bonds.", "properties": {}}, "caveats": ["The potential feels no long-range field, and it sets where the ions near the interface end up, and so the interface's dipole. Melting eight pairs again in r²SCAN moved their mean barriers by up to 0.7 eV, and the standard errors leave that out.", "A stack has a gap if r²SCAN gives it over 0.3 eV at its one k-point. The others are averaged in, and the mean is unsound if they are the majority.", "By our own rule, a cell is partly crystallised if its cations' strongest Bragg peak is over half a perfect crystal's. Glassy ones have 0.15 to 0.4 of it, and some lie between.", "The hybrid's gaps of these glasses can miss those of real films by about 2 eV either way. Silica's is 9.9 eV against a measured 8.9 (Afanas'ev and Stesmans, 2000)."], "why_null": "On silicon, melts by this potential put the conduction edges of Al₂O₃, AlN and ZrO₂ 0.9 to 1.7 eV below those from internal photoemission, so such melts' barriers are left null where the cations are mostly Al or mostly Zr.", "against_photoemission": "This very pair wasn't compared. In the check's ZrO₂ on Si, the insulator's conduction edge over the channel's valence edge is 0.57 eV below the median of 3 series of measurements (whose values span 1.0 eV), and the barrier for holes is 0.30 eV above the median of 3 series of measurements (whose values span 0.6 eV). This design may miss by another amount.", "percent_of_stacks_with_a_gap": 100.0, "channel_gap_ev": 1.117, "values": {"electron_barrier_ev": null, "hole_barrier_ev": null, "insulator_gap_ev": 5.286, "density_g_cm3": 5.439, "optical_permittivity": 4.397}, "standard_errors_of_sampling": {"electron_barrier_ev": null, "hole_barrier_ev": null, "insulator_gap_ev": 0.11, "density_g_cm3": 0.032, "optical_permittivity": 0.039}, "standard_deviation_between_stacks_ev": 0.271, "with_the_glass_edges_from": {"r2scan": {"electron_barrier_ev": null, "hole_barrier_ev": null}, "hse06": {"electron_barrier_ev": null, "hole_barrier_ev": null}, "dielectric_dependent_pbe0_at_rest": {"electron_barrier_ev": null, "hole_barrier_ev": null}}, "partly_crystallised_but_counted_with_the_rest": {"stacks": "0 of 10", "cells_of_the_glass": "0 of 6"}, "definitions": "The barrier for holes is the channel's valence edge less the insulator's, and that for electrons is the insulator's conduction edge less the channel's. By our own rule, the glass's valence edge passes over one filled level for every 20 anions, which in oxides usually puts it 0.2 to 0.7 eV under the highest, and with nitrogen can put it further. Its conduction edge passes over up to as many empty levels that are spread over fewer than ten atoms.", "run_times": ["r²SCAN and HSE06 on the channel's crystal in our DFT code (8 atoms): 26 s on 16 vCPUs (Intel Xeon).", "melt, quench and vibrations of the glass with PET-MAD, 6 runs (109 atoms): 2,096 to 2,521 s each on 4 vCPUs (AMD EPYC).", "r²SCAN relaxation of the glass in our DFT code, 6 runs (109 atoms): 171 to 1,187 s each on 16 vCPUs (AMD EPYC, Intel Xeon).", "levels of the glass in our DFT code, once with HSE06 and twice with dielectric-dependent PBE0, 6 runs (109 atoms): 314 to 492 s each on 16 vCPUs (AMD EPYC, Intel Xeon).", "melt and quench of the insulator on the channel with PET-MAD, 10 runs (221 atoms): 831 to 1,867 s each on 16 vCPUs (AMD EPYC, Intel Xeon).", "r²SCAN relaxation of the stack in our DFT code, 10 runs (221 atoms): 110 to 210 s each on 16 vCPUs (AMD EPYC, Intel Xeon)."]}